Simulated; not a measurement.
{"formula": "Ca2P2S6", "space_group": "P2_1/c", "property": "surface energy and band edges", "of": {"face": "(1 0 0)", "termination": "S, with S at 0.59 Å and Ca at 0.93 Å beneath it as cut"}, "method": {"name": "r²SCAN on a slab, with HSE06 for the band edges that are marked so", "program": "dft", "known_error": "In our tests on ten faces, ionisation energies were on average 0.4 eV off in HSE06 and 0.8 in r²SCAN, and up to 1.1 and 1.7 too low (MgO), and seven faces' affinities 0.3 and 0.4 eV off on average, and up to 0.9 and 1.2; the surface energy is untested."}, "notes": ["The cut breaks 9.8 Ca–S (2.88 to 3.16 Å) bonds per nm², for the two new faces together.", "The slab is bare and stoichiometric. A learned potential (PET-OMat) chose its cut and starting positions, from which r²SCAN relaxed it, with its middle held. A reconstruction may have been missed.", "The remaining notes are on the crystal's structure and ground state.", "The gap in r²SCAN is typically 20 to 30% too narrow, by our tests."], "structure": {"cell": {"a": 6.575, "b": 7.316, "c": 11.135, "beta": 124.07}, "sites": [["Ca", "4e", 0.2134, 0.1193, 0.2525], ["P", "4e", 0.1351, 0.6087, 0.0659], ["S", "4e", 0.0797, 0.1937, 0.9324], ["S", "4e", 0.2748, 0.6933, 0.9531], ["S", "4e", 0.3832, 0.0067, 0.7592]], "relaxed_in": "r²SCAN", "starting_structure": "a calculated one from the Materials Project", "slab": {"atoms": 60, "thickness_A": 16.3, "surface_cell": {"a": 7.32, "b": 11.13, "gamma": 90.0}}}, "values": {"surface_energy_J_per_m2": 0.28, "ionisation_energy_eV": 6.31, "electron_affinity_eV": 2.79, "ionisation_energy_hse06_eV": 6.72, "electron_affinity_hse06_eV": 2.49, "gap_at_face_eV": 3.52, "tensile_surface_stress_averaged_over_directions_N_per_m": 0.0, "outer_atoms_move_out_from_slab_middle_A": {"S": -0.13}}, "ground_state": {"method": "r²SCAN", "program": "dft", "energy_above_hull_meV_per_atom": 0, "magnetic_order": "none"}, "run_times": {"this_property": ["The learned potential PET-OMat, first guess at the structure, which DFT may not use (20 atoms): 8 s on 4 vCPUs (Intel Xeon).", "The learned potential PET-OMat, screening and relaxations of candidate slabs, 4 runs: from 62 s (at most 128 atoms, 1 face) to 5.0 min (at most 128 atoms, 14 faces) on 16 vCPUs, summing to 12 min.", "r²SCAN relaxation in a fixed cell, 6 runs (6 k-points, cell with vacuum): from 25 s (40 atoms, 5 steps) to 33 s (60 atoms, 5 steps) on 16 vCPUs (AMD EPYC), summing to 2.9 min.", "r²SCAN single point, 7 runs (cell with vacuum): from 11 s (40 atoms, 4 k-points) to 37 s (60 atoms, 12 k-points) on 16 vCPUs (AMD EPYC), summing to 2.6 min.", "r²SCAN single point, 5 runs: from 13 s (20 atoms, 30 k-points) to 48 s (40 atoms, 4 k-points, cell with vacuum) on 4 vCPUs (AMD EPYC), summing to 2.3 min.", "r²SCAN single point with band energies, 3 runs (60 atoms, cell with vacuum): from 55 s (6 k-points, bands at 14 k-points) to 85 s (12 k-points, bands at 17 k-points) on 16 vCPUs (AMD EPYC), summing to 3.3 min.", "r²SCAN single point with band energies, 2 runs (20 atoms, bands at 1 k-point): 10 s (12 k-points) and 13 s (24 k-points) on 4 vCPUs (AMD EPYC).", "HSE06 single point with band energies (20 atoms, 12 k-points, bands at 3 k-points): 24 s on 16 vCPUs (Intel Xeon).", "HSE06 single point, 3 runs (40 atoms, 4 k-points, cell with vacuum): 6.6 to 13 min each on 16 vCPUs (AMD EPYC), summing to 31 min.", "Together these used 14 vCPU-hours.", "These runs were for 3 cuts of its faces together."]}}